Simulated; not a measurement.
{"material": "amorphous SiO₂/largely crystalline HfO₂ with an oxide layer of 50% B and 50% V", "family": "dipole layers between amorphous silica and largely crystalline hafnia", "design": {"dopant": "B", "codopant": "V", "share": 50}, "added_cations_1e14_per_cm2": {"B": 3.63, "V": 3.63}, "method": "Learned potentials made this structure. NEP89 quenched the two films, and PET-MAD relaxed them, and then, with every mass set to 25 u, melted the middle of the stack at 5000 K, held it at 3200 K for 4.5 ps, cooled it to 1400 K in 9 ps and then to 100 K, and relaxed it. r²SCAN at 500 eV (PAW, Γ point, dipole correction) then relaxed it for up to 12 steps, towards 0.12 eV/Å. Atoms tagged 0 stayed where the potentials put them, and those tagged 2 moved as one body. The undoped stacks' and crystalline oxides' values were calculated beforehand in the DFT code, with the same PAW files. A threshold shift is the vacuum step of a blank, which is the same stack with a layer of HfO₂, less this stack's.", "check_against_measurements": "This method missed its check: for six elements, differences between mean shifts were 0.32 V off, where 0.25 was allowed and predicting no change gives 0.44. That supports a large change's direction, and not its size. The other quantities are unchecked. No measured shift was compared for B. No measured shift was compared for V.", "limits": "There is no silicon channel, gate metal or fixed charge, and the layer was put at the interface by hand. The potentials have no explicit long-range electrostatics. PET-MAD's energies favour large dipoles more than r²SCAN's do, so it probably exaggerates differences between layers. The slab's free faces can set its gap. The melt's height is fixed by an assumed volume for each oxide, which the added thickness mostly repeats.", "note": "This is one small glass. Its step scatters from glass to glass by 0.6 to 1.2 V, depending on the layer, so only the mean of many is a prediction. A state's shares are as the DFT code divides it among the atoms, and another division would give other shares.", "zero_of_the_shifts": "The blank only adds HfO₂ to HfO₂, which should shift nothing, yet its vacuum step lies 0.26 ± 0.05 V from that of the stack with no layer, for an unknown cause. So the zero of these shifts is unsure by about that much, and those from the blank were mostly more negative than the measured ones. This layer's mean shift is negative from the blank and positive from the stack with no layer, so the calculation doesn't show which way it moves a threshold.", "threshold_shift_of_all_cells_V": {"mean": -0.164, "standard_error": 0.074, "cells": 119, "mean_from_the_stack_with_no_layer": 0.111}, "r2SCAN": {"vacuum_step_hafnia_less_silica_eV": -1.379, "slab_gap_eV": 1.465, "highest_filled_state_shares": {"Si": 0.0, "O": 0.93, "Hf": 0.07, "V": 0.0, "B": 0.0}, "lowest_empty_state_shares": {"Si": 0.0, "O": 0.26, "Hf": 0.02, "V": 0.71, "B": 0.0}, "threshold_shift_V": -0.039, "largest_force_left_eV_per_angstrom": 0.095, "dopants": {"B": {"effective_coordination_number": 2.96, "oxygen_bond_angstrom": 1.37, "share_of_its_oxygens_on_Si": 0.18, "share_of_its_oxygens_on_Hf": 0.64}, "V": {"effective_coordination_number": 3.83, "oxygen_bond_angstrom": 1.733, "share_of_its_oxygens_on_Si": 0.0, "share_of_its_oxygens_on_Hf": 0.81}}, "Si_O_Si_bridges": 46, "oxygens_on_one_Si": 4, "O_O_bonds": 0}, "structure_from_the_learned_potentials": {"cell_angstrom": [10.5, 10.5, 29.0], "elements": "Si O O Si Si Si Si O O Si Si O Si O O O O O O Si O O Si O O O O Si O Si O Si O O O O O O Si O O O Si O Si O Si Si O Si O Si Si O O Si O O O O O O O Si O Si O O O O O O O O O Hf Hf Hf O O O Hf O Hf O Hf O Hf Hf Hf O O O Hf O O Hf Hf O O Hf Hf O O O Hf O O Hf O O Hf O O O O O Hf Hf O O Hf O O Hf O O Hf Hf O O O O O O O O O O O Hf O O O O V O O O O B O O V O B O O O O V O O B B O V O", "tags": "000110000011010101110110011001011111011101001111100011011110010010101010121212222212222122112112112121211122111211212122112212222111211211211122111111111111111111111111", "positions_angstrom": [[0.76, 0.581, 5.702], [4.452, 4.374, 7.868], [8.65, 3.185, 6.591], [4.016, 3.588, 11.814], [9.698, 4.934, 10.302], [4.683, 7.5, 6.401], [5.706, 1.906, 5.794], [0.191, 9.733, 6.409], [2.17, 0.05, 5.049], [8.631, 1.666, 6.002], [6.133, 7.152, 10.381], [4.534, 7.08, 10.109], [9.533, 9.768, 7.551], [10.076, 8.325, 14.39], [4.379, 6.017, 5.788], [0.403, 4.381, 11.304], [1.183, 1.844, 6.627], [1.735, 0.443, 10.727], [8.224, 4.527, 10.883], [8.377, 0.594, 12.122], [5.341, 3.475, 5.53], [5.747, 10.193, 9.12], [7.833, 3.019, 14.014], [3.704, 10.429, 7.304], [3.813, 7.754, 7.757], [4.333, 10.186, 11.311], [10.106, 6.536, 10.159], [9.352, 4.511, 7.195], [2.787, 3.875, 5.891], [1.413, 5.14, 12.378], [4.206, 8.718, 5.411], [6.987, 4.716, 11.941], [10.347, 9.984, 8.937], [7.711, 4.498, 13.368], [6.197, 8.086, 15.865], [6.931, 0.566, 11.373], [7.197, 1.58, 5.252], [6.471, 8.588, 11.007], [3.22, 4.342, 8.904], [6.45, 6.187, 11.621], [8.646, 0.603, 7.244], [3.851, 4.0, 10.288], [1.56, 3.396, 6.838], [2.054, 3.38, 8.384], [3.246, 7.215, 9.146], [2.882, 4.464, 12.598], [0.828, 7.494, 10.7], [3.286, 0.874, 10.89], [1.984, 8.073, 9.676], [7.62, 7.162, 7.55], [9.89, 1.242, 5.009], [4.726, 0.668, 8.334], [5.864, 10.038, 10.744], [3.53, 2.047, 11.98], [8.622, 8.436, 7.547], [0.257, 10.289, 10.475], [7.041, 6.853, 9.056], [3.82, 1.404, 9.443], [5.622, 3.79, 12.033], [9.582, 4.357, 8.791], [0.354, 4.46, 6.56], [0.209, 8.867, 11.267], [4.675, 0.869, 5.075], [4.265, 4.461, 6.244], [9.608, 0.746, 11.071], [3.661, 10.243, 5.679], [2.524, 5.788, 8.951], [8.454, 5.859, 6.966], [1.643, 6.655, 11.816], [5.608, 1.663, 7.411], [8.413, 1.964, 12.957], [6.298, 7.531, 6.663], [4.7, 4.885, 20.286], [6.505, 1.553, 23.989], [2.291, 7.185, 15.701], [5.067, 1.552, 22.463], [5.926, 5.045, 18.577], [10.322, 5.048, 22.459], [6.179, 10.301, 22.176], [8.95, 5.046, 23.927], [3.653, 6.808, 21.984], [10.317, 1.552, 22.46], [9.082, 6.262, 18.296], [5.064, 8.553, 22.469], [3.651, 10.305, 21.981], [7.652, 10.3, 23.561], [8.911, 3.292, 21.976], [7.752, 7.088, 16.849], [7.655, 6.8, 23.561], [7.655, 3.297, 23.559], [6.94, 5.196, 16.715], [9.975, 3.275, 18.332], [3.693, 8.557, 23.941], [0.285, 6.638, 15.215], [7.408, 1.658, 20.216], [8.905, 6.802, 21.977], [8.593, 10.492, 19.815], [6.07, 1.713, 18.594], [1.253, 8.552, 23.988], [10.108, 4.953, 20.271], [2.402, 6.802, 23.566], [3.549, 3.307, 19.882], [6.188, 3.3, 22.168], [5.812, 1.538, 16.523], [6.325, 2.626, 14.472], [8.606, 3.355, 19.952], [0.938, 3.3, 22.168], [6.51, 5.048, 23.989], [8.788, 4.279, 16.797], [8.785, 3.067, 15.321], [0.711, 5.358, 13.821], [2.404, 3.3, 23.562], [7.401, 3.379, 18.246], [7.376, 5.028, 20.167], [0.931, 6.802, 22.175], [10.166, 8.355, 20.201], [0.929, 10.303, 22.175], [8.182, 6.919, 19.994], [2.4, 10.303, 23.565], [8.945, 8.552, 23.932], [5.172, 10.324, 18.238], [6.597, 10.015, 16.649], [3.695, 1.552, 23.937], [3.66, 3.298, 21.98], [3.913, 10.042, 19.804], [6.18, 6.803, 22.178], [1.258, 5.049, 23.988], [10.316, 8.553, 22.461], [5.071, 5.049, 22.464], [1.831, 9.548, 15.775], [0.289, 8.082, 17.26], [4.768, 3.27, 18.319], [8.901, 10.303, 21.974], [2.22, 9.178, 19.052], [4.677, 1.527, 20.252], [6.505, 8.551, 23.991], [10.308, 10.385, 18.536], [9.818, 0.14, 14.669], [1.252, 1.555, 23.99], [7.66, 8.825, 19.993], [10.453, 9.985, 16.392], [8.96, 6.03, 15.608], [3.699, 5.051, 23.933], [8.945, 1.547, 23.934], [7.723, 0.543, 18.006], [0.549, 1.612, 18.578], [4.869, 8.596, 20.422], [3.172, 4.33, 15.588], [4.043, 8.78, 15.425], [4.745, 6.545, 14.811], [9.502, 9.53, 13.943], [6.634, 6.985, 18.557], [1.412, 6.632, 19.094], [0.829, 8.249, 18.897], [10.018, 1.656, 20.262], [2.696, 8.561, 15.627], [0.684, 1.413, 16.912], [8.434, 9.029, 16.64], [6.609, 0.265, 14.808], [2.103, 1.601, 19.234], [0.588, 5.123, 18.707], [8.632, 9.673, 12.904], [1.929, 4.186, 19.024], [4.997, 7.789, 15.308], [6.199, 1.506, 15.212], [4.276, 5.873, 17.503], [3.6, 5.796, 15.967], [0.441, 5.18, 16.944]]}, "structure_after_r2SCAN": {"cell_angstrom": [10.5, 10.5, 29.0], "elements": "Si O O Si Si Si Si O O Si Si O Si O O O O O O Si O O Si O O O O Si O Si O Si O O O O O O Si O O O Si O Si O Si Si O Si O Si Si O O Si O O O O O O O Si O Si O O O O O O O O O Hf Hf Hf O O O Hf O Hf O Hf O Hf Hf Hf O O O Hf O O Hf Hf O O Hf Hf O O O Hf O O Hf O O Hf O O O O O Hf Hf O O Hf O O Hf O O Hf Hf O O O O O O O O O O O Hf O O O O V O O O O B O O V O B O O O O V O O B B O V O", "tags": "000110000011010101110110011001011111011101001111100011011110010010101010121212222212222122112112112121211122111211212122112212222111211211211122111111111111111111111111", "positions_angstrom": [[0.76, 0.581, 5.702], [4.452, 4.374, 7.868], [8.65, 3.185, 6.591], [3.931, 3.578, 11.838], [9.669, 4.903, 10.323], [4.683, 7.5, 6.401], [5.706, 1.906, 5.794], [0.191, 9.733, 6.409], [2.17, 0.05, 5.049], [8.631, 1.666, 6.002], [6.119, 7.105, 10.376], [4.519, 7.026, 10.099], [9.533, 9.768, 7.551], [9.859, 8.234, 14.624], [4.379, 6.017, 5.788], [0.352, 4.359, 11.358], [1.183, 1.844, 6.627], [1.71, 0.412, 10.717], [8.211, 4.464, 10.937], [8.348, 0.532, 12.207], [5.341, 3.475, 5.53], [5.746, 10.202, 9.135], [7.685, 2.915, 14.125], [3.704, 10.429, 7.304], [3.813, 7.754, 7.757], [4.312, 10.175, 11.308], [10.083, 6.506, 10.189], [9.352, 4.511, 7.195], [2.787, 3.875, 5.891], [1.338, 5.121, 12.449], [4.206, 8.718, 5.411], [6.938, 4.643, 11.966], [10.297, 9.988, 8.967], [7.578, 4.382, 13.433], [5.926, 7.939, 16.154], [6.917, 0.505, 11.433], [7.197, 1.58, 5.252], [6.438, 8.548, 10.998], [3.211, 4.349, 8.899], [6.437, 6.124, 11.61], [8.646, 0.603, 7.244], [3.761, 4.043, 10.327], [1.56, 3.396, 6.838], [2.054, 3.38, 8.384], [3.233, 7.199, 9.135], [2.801, 4.425, 12.675], [0.812, 7.459, 10.728], [3.256, 0.855, 10.88], [1.979, 8.038, 9.715], [7.62, 7.162, 7.55], [9.89, 1.242, 5.009], [4.726, 0.668, 8.334], [5.846, 10.009, 10.757], [3.457, 2.034, 11.97], [8.622, 8.436, 7.547], [0.225, 10.263, 10.507], [7.041, 6.83, 9.054], [3.81, 1.399, 9.444], [5.547, 3.748, 12.042], [9.582, 4.357, 8.791], [0.354, 4.46, 6.56], [0.186, 8.834, 11.283], [4.675, 0.869, 5.075], [4.265, 4.461, 6.244], [9.594, 0.7, 11.177], [3.661, 10.243, 5.679], [2.503, 5.789, 8.89], [8.454, 5.859, 6.966], [1.598, 6.62, 11.864], [5.608, 1.663, 7.411], [8.341, 1.871, 13.098], [6.298, 7.531, 6.663], [4.416, 4.731, 20.54], [6.205, 1.402, 24.263], [1.999, 7.069, 15.974], [4.767, 1.401, 22.737], [5.649, 4.912, 18.835], [10.023, 4.897, 22.733], [5.879, 10.15, 22.45], [8.65, 4.895, 24.201], [3.354, 6.657, 22.257], [10.017, 1.401, 22.734], [8.838, 6.041, 18.52], [4.765, 8.402, 22.742], [3.352, 10.154, 22.254], [7.352, 10.15, 23.835], [8.612, 3.141, 22.249], [7.504, 6.934, 17.092], [7.355, 6.649, 23.835], [7.356, 3.146, 23.833], [6.685, 5.054, 16.95], [9.702, 3.125, 18.601], [3.394, 8.406, 24.215], [0.038, 6.508, 15.363], [7.118, 1.514, 20.464], [8.605, 6.651, 22.25], [8.298, 10.336, 20.089], [5.808, 1.591, 18.818], [0.953, 8.402, 24.262], [9.805, 4.834, 20.531], [2.102, 6.651, 23.839], [3.279, 3.156, 20.149], [5.888, 3.149, 22.442], [5.689, 1.473, 16.718], [6.194, 2.454, 14.583], [8.319, 3.215, 20.22], [0.639, 3.149, 22.442], [6.211, 4.897, 24.262], [8.526, 4.133, 17.032], [8.571, 3.013, 15.482], [0.599, 5.375, 13.887], [2.104, 3.149, 23.836], [7.136, 3.256, 18.504], [7.088, 4.878, 20.444], [0.632, 6.651, 22.449], [9.916, 8.147, 20.474], [0.63, 10.152, 22.448], [7.965, 6.728, 20.246], [2.1, 10.152, 23.839], [8.646, 8.401, 24.205], [4.894, 10.227, 18.448], [6.342, 9.889, 16.885], [3.395, 1.402, 24.211], [3.361, 3.148, 22.253], [3.659, 9.912, 20.056], [5.88, 6.652, 22.451], [0.959, 4.898, 24.262], [10.016, 8.402, 22.735], [4.772, 4.898, 22.738], [1.542, 9.428, 16.062], [0.004, 7.938, 17.555], [4.485, 3.129, 18.571], [8.602, 10.152, 22.248], [1.962, 9.039, 19.337], [4.408, 1.385, 20.511], [6.206, 8.4, 24.265], [10.044, 10.214, 18.847], [9.477, 0.022, 14.992], [0.953, 1.404, 24.263], [7.431, 8.642, 20.272], [10.156, 9.834, 16.686], [8.735, 5.901, 15.834], [3.399, 4.9, 24.207], [8.646, 1.396, 24.208], [7.468, 0.387, 18.267], [0.263, 1.463, 18.871], [4.603, 8.475, 20.68], [2.857, 4.227, 15.81], [3.765, 8.654, 15.768], [4.439, 6.438, 15.08], [9.3, 9.455, 14.166], [6.414, 6.828, 18.812], [1.15, 6.472, 19.329], [0.574, 8.099, 19.174], [9.733, 1.505, 20.533], [2.411, 8.444, 15.931], [0.382, 1.255, 17.208], [8.166, 8.875, 16.901], [6.366, 0.091, 15.027], [1.82, 1.444, 19.509], [0.307, 4.974, 18.946], [8.602, 9.62, 13.009], [1.629, 4.022, 19.326], [4.713, 7.663, 15.615], [6.046, 1.372, 15.391], [4.002, 5.738, 17.756], [3.299, 5.677, 16.228], [0.199, 5.009, 17.184]]}, "run_times": ["melt and quench of 2 cells with the learned potential PET-MAD, 64 runs (168 atoms): 3,073 to 8,856 s each on 4 vCPUs (AMD EPYC, Intel Xeon).", "r²SCAN relaxation, 128 runs (168 atoms): 133 to 904 s each on 16 vCPUs (AMD EPYC, Intel Xeon).", "HSE06 single point, 4 runs (168 atoms): 426 to 1,150 s each on 16 vCPUs (AMD EPYC, Intel Xeon)."]}